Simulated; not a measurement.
{"formula": "Zn2Ta2O7", "space_group": "C2/m", "property": "Seebeck coefficient against doping and temperature", "of": {"carriers": "electrons"}, "method": {"name": "Boltzmann equation at a constant relaxation time, on HSE06's bands with spin–orbit coupling, as our own script fitted them to its levels and r²SCAN's", "program": "The DFT code and BoltzTraP2 26.3.1", "known_error": "In our only tests with gaps over 1 eV in r²SCAN, on three oxides and TiCoSb, whose gaps reach 2.2 eV, it fell short of all 14 measured coefficients, typically by a third."}, "notes": ["BoltzTraP2 interpolated the bands from 297 k-points that symmetry leaves distinct, and misses further points near the edges by about 1 meV.", "Each mass is that of one parabolic band with as many electrons and the same conductivity or Seebeck coefficient.", "The values without an axis are for grains of all orientations side by side. In so low a symmetry the axes are the conductivity's principal ones, which are found anew at each doping and temperature.", "While one sign of carrier conducts, the coefficient depends on how the relaxation time changes with energy, and not on its length. The second set of values has scattering in proportion to the density of states, which in doped crystals missed measurements by more, nearly always falling short, and sometimes had the wrong sign.", "The highest power factor is sought among the dopings of 10¹⁷ to 10²¹ per cm³ that give the coefficient the carriers' own sign, and leave the Fermi level within 0.5 eV of the gap.", "Doping only moves the Fermi level in the static crystal's bands, which is crude at 10²¹ per cm³. Phonon drag and polarons are left out, and whether the crystal can be so doped or so heated isn't calculated.", "The remaining notes are on the crystal's structure and ground state.", "In a wide-gap oxide of Ti, V, Nb, Ta, Mo or W, the gap in r²SCAN is typically 0 to 15% below the measured edge of absorption, by our tests."], "caution": "The crystal's structure or ground state is in some doubt; see the notes after the results.", "structure": {"cell": {"a": 6.729, "b": 8.5, "c": 5.33, "beta": 104.14}, "sites": [["Zn", "4g", 0, 0.3145, 0], ["Ta", "4i", 0.2495, 0, 0.3977], ["O", "2c", 0, 0, 0.5], ["O", "4i", 0.4523, 0, 0.7273], ["O", "8j", 0.2127, 0.1817, 0.2075]], "relaxed_in": "r²SCAN", "starting_structure": "a calculated one from the Alexandria database"}, "values": {"net_doping_per_cm3": [1e+18, 1e+19, 1e+20, 1e+21], "seebeck_coefficient_microvolt_per_K": {"300 K": [-540, -343, -160, -45], "600 K": [-632, -435, -242, -87], "900 K": [-688, -490, -294, -120]}, "seebeck_coefficient_with_scattering_by_density_of_states_microvolt_per_K": {"300 K": [-486, -290, -116, -12], "600 K": [-574, -377, -186, -28], "900 K": [-625, -427, -232, -53]}, "seebeck_coefficient_by_axis_microvolt_per_K": {"best conducting": {"300 K": [-539, -343, -160, -45], "600 K": [-632, -434, -241, -86], "900 K": [-686, -488, -293, -117]}, "second": {"300 K": [-541, -344, -161, -45], "600 K": [-634, -436, -244, -90], "900 K": [-691, -493, -298, -126]}, "third": {"300 K": [-541, -344, -161, -44], "600 K": [-633, -435, -242, -82], "900 K": [-685, -487, -292, -114]}}, "conductivity_over_relaxation_time_1e18_per_ohm_m_s": {"300 K": [0.021, 0.21, 2.0, 16], "600 K": [0.019, 0.19, 1.8, 15], "900 K": [0.016, 0.16, 1.5, 12]}, "conductivity_over_relaxation_time_by_axis_1e18_per_ohm_m_s": {"best conducting": {"300 K": [0.032, 0.32, 3.1, 24], "600 K": [0.028, 0.28, 2.8, 22], "900 K": [0.024, 0.23, 2.3, 18]}, "second": {"300 K": [0.023, 0.23, 2.2, 18], "600 K": [0.021, 0.21, 2.0, 16], "900 K": [0.017, 0.17, 1.7, 14]}, "third": {"300 K": [0.0087, 0.087, 0.84, 6.9], "600 K": [0.0079, 0.078, 0.77, 6.1], "900 K": [0.0065, 0.065, 0.63, 4.9]}}, "fermi_level_above_the_conduction_band_bottom_eV": {"300 K": [-0.1, -0.04, 0.04, 0.22], "600 K": [-0.25, -0.13, 0.0, 0.2], "900 K": [-0.44, -0.26, -0.07, 0.16]}, "conductivity_mass_in_electron_masses": {"300 K": [1.3, 1.3, 1.4, 1.7], "600 K": [1.5, 1.5, 1.5, 1.9], "900 K": [1.8, 1.8, 1.8, 2.3]}, "seebeck_mass_in_electron_masses": {"300 K": [1.4, 1.4, 1.4, 1.5], "600 K": [1.5, 1.5, 1.5, 1.5], "900 K": [1.5, 1.5, 1.5, 1.5]}, "highest_power_factor_over_relaxation_time_1e10_W_per_m_K2_s": {"300 K": 5.3, "600 K": 13, "900 K": 19}, "doping_at_that_power_factor_per_cm3": {"300 K": 1e+20, "600 K": 3e+20, "900 K": 5e+20}, "seebeck_coefficient_at_that_power_factor_microvolt_per_K": {"300 K": -137, "600 K": -150, "900 K": -168}, "gap_of_these_bands_eV": 5.13}, "ground_state": {"method": "r²SCAN", "program": "dft", "energy_above_hull_meV_per_atom": 101, "magnetic_order": "none"}, "notes_on_the_results": {"notes": ["The bands are r²SCAN's, corrected by a fit to HSE06's own levels at 57 k-points. Near the edges the fit misses a point that is left out of it by about 4 meV, on average.", "The bands have a gap of 5.13 eV, against a gap of 3.91 eV in r²SCAN with spin–orbit coupling.", "Within 0.3 eV of their bottom, the conduction bands have minima at the zone-boundary point k = (0, 1, 0) (one valley). Here k is in the reciprocal axes of the conventional cell. Valleys with a barrier of under 15 meV between them count as one.", "The remaining notes are on the crystal's structure and ground state.", "Another structure of this formula, one built by analogy with a form of Zn₂V₂O₇, in space group C2/c, lies 24 meV per atom below the crystal."]}, "run_times": {"this_property": ["r²SCAN+SOC single point with band energies, 5 runs (11 atoms, 75 k-points): from 8 s (bands at 11 k-points) to 21 s (bands at 120 k-points) on 16 vCPUs (AMD EPYC), summing to 78 s.", "Gaussian-process model of a hybrid's correction to the bands, 3 runs: 2 s each on 4 vCPUs (Intel Xeon), summing to 6 s.", "HSE06+SOC single point with band energies, 2 runs (11 atoms, 24 k-points, light settings): 57 s (bands at 20 k-points) and 71 s (bands at 26 k-points) on 16 vCPUs (AMD EPYC).", "BoltzTraP2, band interpolation and Boltzmann transport (11 atoms, 11 bands, 297 irreducible k-points): 6 s on 4 vCPUs (Intel Xeon).", "BoltzTraP2, band interpolation and search for valleys (11 atoms, 11 bands, 297 irreducible k-points): 2 s on 4 vCPUs (Intel Xeon).", "Together these used 56 vCPU-minutes."]}}